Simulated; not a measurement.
{"formula": "Sc3Rh4Ge", "space_group": "P4/mmm", "property": "plasma frequency and Fermi velocity", "method": {"name": "r²SCAN", "program": "The DFT code and BoltzTraP2 26.3.1", "known_error": "In our tests on 28 metals, its plasma frequencies missed the measured ones by 13% in the median and were mostly too high, most of all in the magnets Fe and FeSn, at 1.7 and 2.6 times the measured."}, "notes": ["BoltzTraP2 interpolated the bands from 990 irreducible k-points. The sums over the Fermi surface are at 300 K, without spin–orbit coupling. The plasma frequency is Drude's, unscreened. All electrons are taken to have one mean free path λ, which isn't calculated. Correlations that make electrons heavier are left out."], "structure": {"cell": {"a": 4.467, "c": 6.286}, "sites": [["Sc", "1a", 0, 0, 0], ["Sc", "1b", 0, 0, 0.5], ["Sc", "1c", 0.5, 0.5, 0], ["Rh", "4i", 0, 0.5, 0.2551], ["Ge", "1d", 0.5, 0.5, 0.5]], "relaxed_in": "r²SCAN", "starting_structure": "a calculated one from the Alexandria database"}, "values": {"plasma_frequency_eV": 3.57, "rms_fermi_velocity_1e5_m_per_s": 4.37, "resistivity_times_mean_free_path_1e-16_ohm_m2": 18.1, "lowest_plasma_frequency_eV": 3.43, "highest_plasma_frequency_eV": 3.64, "resistivity_times_mean_free_path_along_best_axis_1e-16_ohm_m2": 17.2, "resistivity_times_mean_free_path_along_worst_axis_1e-16_ohm_m2": 20.1}, "ground_state": {"method": "r²SCAN", "program": "dft", "energy_above_hull_meV_per_atom": 39, "magnetic_order": "none"}, "notes_on_the_results": {"notes": ["The plasma frequency is 3.64 eV in the ab plane and 3.43 along c, with a root mean square of 3.57. On their own k-mesh, these sums have 0.40 states per eV and atom at the Fermi level.", "The resistivity times λ is 17.2 × 10⁻¹⁶ Ω m² in the ab plane and 20.1 along c, with a harmonic mean of 18.1."]}, "run_times": {"this_property": ["r²SCAN single point with band energies, 2 runs (8 atoms, 392 k-points): 16 s (bands at 72 k-points) and 17 s (bands at 168 k-points) on 4 vCPUs (AMD EPYC).", "r²SCAN single point with band energies, 5 runs (8 atoms, 392 k-points): from 8 s (bands at 320 k-points) to 17 s (bands at 990 k-points) on 16 vCPUs (AMD EPYC), summing to 54 s.", "BoltzTraP2, band interpolation and Boltzmann transport, 4 runs (8 atoms, 5 bands): from 4 s (72 irreducible k-points) to 8 s (990 irreducible k-points) on 4 vCPUs (AMD EPYC), summing to 23 s.", "Together these used 18 vCPU-minutes."]}}